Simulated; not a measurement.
{"formula": "ZrCoSb", "space_group": "F-43m", "property": "piezoelectric response", "method": {"name": "r²SCAN, from the Berry phases and stresses of strained cells, the Born charges and the vibrations at Γ, at 0 K", "program": "dft", "known_error": "In our tests of r²SCAN on three crystals like wurtzite, d₃₃ was 2 to 20% from the measured one, and a soft crystal's coefficients, or those whose electrons' and atoms' parts largely cancel, can be much further off."}, "notes": ["The coefficients are the independent ones of one domain, in Voigt's notation, with x along a and y in the plane of a and b. e is for a held strain, and d for a free crystal. Both change sign in the inverted crystal.", "The values leave out spin–orbit coupling.", "The remaining notes are on the crystal's structure and ground state.", "The gap in r²SCAN is typically 20 to 30% too narrow, by our tests."], "values": {"largest_longitudinal_e_C_per_m2": 0.48, "largest_longitudinal_d_pC_per_N": 3.3, "largest_shear_d_pC_per_N": 5.7, "size_of_hydrostatic_d_pC_per_N": 0.0, "largest_longitudinal_g_mV_m_per_N": 14.1, "largest_thickness_coupling_k2_percent": 0.4, "largest_shear_thickness_coupling_k2_percent": 1.0, "largest_clamped_film_e31f_C_per_m2": 0.52, "largest_harvesting_figure_GPa": 1.2, "e_C_per_m2": {"e14": -0.42}, "d_pC_per_N": {"d14": -5.7}, "elastic_constants_GPa": {"C11": 294, "C12": 72.8, "C44": 73.0}}, "structure": {"cell": {"a": 6.065}, "sites": [["Zr", "4a", 0, 0, 0], ["Co", "4c", 0.25, 0.25, 0.25], ["Sb", "4b", 0.5, 0.5, 0.5]], "relaxed_in": "r²SCAN", "starting_structure": "a calculated one from the Open Quantum Materials Database"}, "ground_state": {"method": "r²SCAN", "program": "dft", "energy_above_hull_meV_per_atom": 0, "magnetic_order": "none"}, "notes_on_the_results": {"notes": ["The longitudinal e is largest in size along [111], at −0.48 C/m². Of that, −0.20 comes from the electrons with the atoms held, and −0.28 from the atoms' shifts, to which the vibration at 205 cm⁻¹ (55% Sb, 33% Zr and 13% Co, by kinetic energy) gives −0.18.", "A plate's most nearly longitudinal thickness vibration has a coupling k² of up to 0.4%, with the plate's normal along [111]. Along it, the static permittivity with the cell held is 26.3, and the stiffness against stretching is 244 GPa. A shear thickness vibration's k² is up to 1.0%, with the normal along [110]. Its motion is along (x, y, z) = (0.00, 0.00, 1.00), with an e of 0.42 C/m² in size and a stiffness at zero field of 73.0 GPa. The static permittivity along that normal is 26.3.", "In a film that its substrate holds in the plane, the transverse coefficient e₃₁,f, which is the charge on its faces for a stretch in the plane, is up to 0.52 C/m² in size, with the film's normal along (x, y, z) = (0.40, 0.40, 0.82). With that normal, e₃₁,f is +0.52 C/m² for a stretch along (x, y, z) = (0.71, −0.71, 0.00), against +0.13 for one across that. Of the +0.52, +0.22 comes from the electrons with the atoms held, and +0.30 from the atoms' shifts, to which the vibration at 205 cm⁻¹ (55% Sb, 33% Zr and 13% Co, by kinetic energy) gives +0.20. The harvesting figure e₃₁,f²/ε is up to 1.2 GPa, with the normal along (x, y, z) = (0.40, 0.40, 0.82), where the film's relative permittivity is 26.4.", "In size, the largest longitudinal d is 3.3 pC/N, along [111]. The largest voltage coefficient g of a plate with electrodes on its faces, which is d over the free crystal's permittivity, both along its normal, is 14.1 mV m/N, along [111]. The largest shear coefficient of any cut is 5.7 pC/N in size, with the field along [001], and the shear in the plane normal to the field. The crystal isn't polar, so an equal pressure on all sides gives no polarisation."]}, "run_times": {"this_property": ["r²SCAN DFPT Γ-point phonons, permittivity and Born charges with their ground state (3 atoms, 7×7×7 k-mesh, further k-points of its own for the field's response): 14 s on 4 vCPUs (AMD EPYC).", "r²SCAN single point with Berry-phase polarisation, 3 runs (3 atoms, 8×8×8 k-mesh): 8 to 11 s each on 4 vCPUs (AMD EPYC), summing to 30 s.", "Together these used 2.9 vCPU-minutes."]}}